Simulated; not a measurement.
{"material": "Nb(110) on Si-ended V₃Si(111) (A15 structure)", "family": "metal films on silicides and a germanide", "design": {"metal": "Nb(110)", "substrate": "V3Si(111):Si"}, "interface": "Nb(110) on Si-ended V₃Si(111) (A15 structure)", "metal_structure": "bcc", "model": "A clean film on a clean face, at 0 K. It is strained to a common cell with at least six of its atoms to a layer, and never to a smaller one or a multiple of that, even where the two lattices match, so it usually meets the face at many different sites. The work of adhesion is the work to part them, or twice the metal's surface energy if that is less. The contact angle follows from it by the Young–Dupré equation.", "method": "r²SCAN+rVV10 with PAW at 450 eV, in the DFT code. The learned potential PET-MAD searched for the face's reconstruction and the film's placing, and DFT relaxed the lowest that it found, with the ceramic's lower half held and the film's outer layers rigid. There is no dipole correction. Each material's crystal and surface energy, and an insulator's band edges, were calculated once beforehand, and aren't among this design's timed runs.", "check_against_measurements": {"summary": "No measurement of wetting was found for these crystals, so the values are unchecked. On insulating oxides and halides, the same method's changes were 0.73 J/m² off, against 0.84 for predicting none.", "properties": {}}, "warnings": ["This face's ending names its highest atoms, or an ionic crystal's highest cation, which needn't make up its whole outer plane.", "To fit the cell, the film is strained by over 7% in one direction, far more than a thick film would hold. The work to part is that strained film's, while the metal's surface energy, which sets the contact angle and caps the work of adhesion, is the unstrained one."], "work_of_adhesion_J_per_m2": 4.28, "work_to_part_J_per_m2": 4.28, "work_to_part_before_sides_relax_J_per_m2": 4.85, "work_to_part_by_PET_MAD_J_per_m2": 3.92, "given_back_as_sides_relax_J_per_m2": {"film": 0.38, "ceramic": 0.19}, "contact_angle_degrees": 43, "metal_surface_energy_J_per_m2": 2.48, "ceramic_surface_energy_mean_of_both_faces_J_per_m2": 2.97, "first_layer_above_highest_ceramic_atom_angstrom": 1.69, "first_layer_to_nearest_ceramic_atom": {"Nb–V": {"least_angstrom": 2.49, "mean_angstrom": 2.71, "film_atoms": 10, "film_atoms_near_the_least": 8, "near_means_within_angstrom": 0.35}, "Nb–Si": {"least_angstrom": 2.5, "mean_angstrom": 2.87, "film_atoms": 10, "film_atoms_near_the_least": 8, "near_means_within_angstrom": 0.35}}, "in_the_top_angstrom_of_a_cell_of_the_bare_face": "1 Si and 3 V", "area_angstrom2": 75.5, "film_principal_strains": [0.0656, -0.0775], "angle_as_laid_between_film_shortest_in_plane_bond_and_face_shortest_repeat_degrees": 0.0, "k_mesh": [4, 2, 1], "crystals": ["V₃Si is indexed in Pm-3n, with a = 4.668 Å, as DFT relaxed it. It started from the Crystallography Open Database's entry 2300555, which PET-MAD relaxed first."], "structure_relaxed_by_PET_MAD": {"cell_angstrom": [[6.602, 0.0, 0.0], [0.0, 11.435, 0.0], [0.0, 0.0, 29.6]], "elements": ["V", "V", "V", "V", "V", "V", "Si", "Si", "V", "V", "V", "V", "V", "V", "Si", "Si", "V", "V", "V", "V", "V", "V", "Si", "Si", "V", "V", "V", "V", "V", "V", "Si", "Si", "V", "V", "V", "V", "V", "V", "Si", "Si", "V", "V", "V", "V", "V", "V", "Si", "Si", "V", "V", "V", "V", "V", "V", "Si", "Si", "V", "V", "V", "V", "V", "V", "Si", "Si", "Nb", "Nb", "Nb", "Nb", "Nb", "Nb", "Nb", "Nb", "Nb", "Nb", "Nb", "Nb", "Nb", "Nb", "Nb", "Nb", "Nb", "Nb", "Nb", "Nb", "Nb", "Nb", "Nb", "Nb", "Nb", "Nb", "Nb", "Nb", "Nb", "Nb", "Nb", "Nb", "Nb", "Nb", "Nb", "Nb", "Nb", "Nb", "Nb", "Nb"], "positions_angstrom": [[3.887, 3.292, 5.5], [0.586, 9.01, 5.5], [1.809, 1.722, 5.5], [5.11, 7.439, 5.5], [4.211, 0.709, 5.5], [0.91, 6.427, 5.5], [0.001, 0.001, 6.13], [3.302, 5.719, 6.13], [5.67, 2.421, 6.718], [2.369, 8.139, 6.718], [1.672, 3.701, 6.717], [4.972, 9.419, 6.717], [5.864, 5.315, 6.718], [2.562, 11.033, 6.718], [3.301, 1.906, 7.518], [0.0, 7.624, 7.518], [0.837, 1.464, 8.037], [4.138, 7.182, 8.037], [4.917, 11.428, 8.036], [1.616, 5.711, 8.036], [4.15, 4.262, 8.037], [0.849, 9.98, 8.037], [0.0, 3.812, 8.747], [3.301, 9.53, 8.747], [2.456, 0.447, 9.412], [5.757, 6.164, 9.412], [4.987, 1.904, 9.413], [1.686, 7.621, 9.413], [2.46, 3.367, 9.413], [5.761, 9.084, 9.413], [0.0, 0.0, 10.086], [3.301, 5.718, 10.086], [0.822, 5.255, 10.764], [4.141, 10.954, 10.747], [4.952, 3.814, 10.75], [1.643, 9.534, 10.762], [0.822, 2.376, 10.759], [4.134, 8.096, 10.756], [3.305, 1.901, 11.431], [6.593, 7.628, 11.452], [2.472, 4.275, 12.099], [5.802, 10.01, 12.137], [1.655, -0.009, 12.142], [4.96, 5.721, 12.111], [5.809, 1.447, 12.138], [2.434, 7.162, 12.105], [0.027, 3.831, 12.794], [3.296, 9.506, 12.768], [4.194, 3.376, 13.404], [0.851, 9.066, 13.495], [1.617, 1.933, 13.443], [4.911, 7.657, 13.457], [4.204, 0.394, 13.357], [0.791, 6.149, 13.475], [6.628, 11.459, 14.267], [3.25, 5.767, 14.018], [5.952, 2.45, 14.826], [2.62, 8.1, 14.864], [1.762, 3.874, 14.81], [4.875, 9.679, 14.789], [5.539, 5.088, 14.79], [2.444, 10.854, 14.738], [3.386, 1.836, 15.071], [6.563, 7.602, 15.274], [6.099, 17.034, 17.186], [5.102, 12.16, 16.69], [7.157, 14.709, 17.12], [9.303, 17.038, 16.757], [4.627, 7.792, 16.956], [6.716, 9.997, 16.745], [8.302, 12.461, 16.795], [3.994, 14.802, 16.975], [8.075, 7.819, 17.329], [3.3, 10.084, 17.105], [4.261, 16.967, 19.397], [3.585, 12.397, 19.318], [5.556, 14.678, 19.424], [7.623, 16.963, 19.434], [3.039, 7.859, 19.502], [4.97, 10.144, 19.345], [6.856, 12.387, 19.305], [8.909, 14.663, 19.376], [6.267, 7.84, 19.443], [8.214, 10.165, 19.39], [5.93, 16.983, 21.77], [5.27, 12.408, 21.77], [7.25, 14.696, 21.77], [9.231, 16.983, 21.77], [4.61, 7.834, 21.77], [6.59, 10.121, 21.77], [8.571, 12.408, 21.77], [3.949, 14.696, 21.77], [7.911, 7.834, 21.77], [3.289, 10.121, 21.77], [4.28, 16.982, 24.1], [3.619, 12.408, 24.1], [5.6, 14.696, 24.1], [7.581, 16.982, 24.1], [2.959, 7.834, 24.1], [4.94, 10.121, 24.1], [6.92, 12.408, 24.1], [8.901, 14.696, 24.1], [6.26, 7.834, 24.1], [8.241, 10.121, 24.1]]}, "structure_relaxed_by_DFT": {"cell_angstrom": [[6.602, 0.0, 0.0], [0.0, 11.435, 0.0], [0.0, 0.0, 29.6]], "elements": ["V", "V", "V", "V", "V", "V", "Si", "Si", "V", "V", "V", "V", "V", "V", "Si", "Si", "V", "V", "V", "V", "V", "V", "Si", "Si", "V", "V", "V", "V", "V", "V", "Si", "Si", "V", "V", "V", "V", "V", "V", "Si", "Si", "V", "V", "V", "V", "V", "V", "Si", "Si", "V", "V", "V", "V", "V", "V", "Si", "Si", "V", "V", "V", "V", "V", "V", "Si", "Si", "Nb", "Nb", "Nb", "Nb", "Nb", "Nb", "Nb", "Nb", "Nb", "Nb", "Nb", "Nb", "Nb", "Nb", "Nb", "Nb", "Nb", "Nb", "Nb", "Nb", "Nb", "Nb", "Nb", "Nb", "Nb", "Nb", "Nb", "Nb", "Nb", "Nb", "Nb", "Nb", "Nb", "Nb", "Nb", "Nb", "Nb", "Nb", "Nb", "Nb"], "positions_angstrom": [[3.887, 3.292, 5.5], [0.586, 9.01, 5.5], [1.809, 1.722, 5.5], [5.11, 7.439, 5.5], [4.211, 0.709, 5.5], [0.91, 6.427, 5.5], [0.001, 0.001, 6.13], [3.302, 5.719, 6.13], [5.67, 2.421, 6.718], [2.369, 8.139, 6.718], [1.672, 3.701, 6.717], [4.972, 9.419, 6.717], [5.864, 5.315, 6.718], [2.562, 11.033, 6.718], [3.301, 1.906, 7.518], [0.0, 7.624, 7.518], [0.837, 1.464, 8.037], [4.138, 7.182, 8.037], [4.917, 11.428, 8.036], [1.616, 5.711, 8.036], [4.15, 4.262, 8.037], [0.849, 9.98, 8.037], [0.0, 3.812, 8.747], [3.301, 9.53, 8.747], [2.456, 0.447, 9.412], [5.757, 6.164, 9.412], [4.987, 1.904, 9.413], [1.686, 7.621, 9.413], [2.46, 3.367, 9.413], [5.761, 9.084, 9.413], [0.0, 0.0, 10.086], [3.301, 5.718, 10.086], [0.84, 5.264, 10.774], [4.153, 10.968, 10.753], [4.933, 3.823, 10.754], [1.627, 9.537, 10.763], [0.833, 2.356, 10.759], [4.141, 8.076, 10.762], [3.314, 1.894, 11.403], [6.6, 7.627, 11.435], [2.47, 4.256, 12.082], [5.796, 9.983, 12.125], [1.676, -0.008, 12.124], [4.983, 5.719, 12.1], [5.802, 1.449, 12.119], [2.432, 7.176, 12.094], [0.034, 3.819, 12.751], [3.298, 9.51, 12.731], [4.204, 3.359, 13.387], [0.868, 9.068, 13.485], [1.64, 1.926, 13.417], [4.888, 7.648, 13.436], [4.194, 0.392, 13.347], [0.794, 6.116, 13.49], [6.632, 11.445, 14.19], [3.245, 5.755, 13.958], [5.965, 2.418, 14.794], [2.615, 8.084, 14.832], [1.768, 3.847, 14.784], [4.889, 9.673, 14.77], [5.512, 5.037, 14.784], [2.451, 10.89, 14.718], [3.408, 1.829, 15.067], [6.542, 7.619, 15.223], [6.07, 17.068, 17.132], [5.137, 12.189, 16.724], [7.136, 14.724, 17.043], [9.251, 17.068, 16.684], [4.597, 7.797, 16.886], [6.697, 10.01, 16.711], [8.303, 12.467, 16.768], [3.99, 14.848, 16.906], [8.049, 7.83, 17.259], [3.29, 10.081, 17.059], [4.259, 16.984, 19.347], [3.572, 12.425, 19.284], [5.541, 14.687, 19.342], [7.58, 16.959, 19.366], [2.996, 7.86, 19.432], [4.94, 10.174, 19.293], [6.863, 12.399, 19.271], [8.89, 14.685, 19.33], [6.251, 7.851, 19.388], [8.224, 10.154, 19.341], [5.91, 16.992, 21.701], [5.25, 12.418, 21.701], [7.23, 14.705, 21.701], [9.211, 16.992, 21.701], [4.59, 7.844, 21.701], [6.57, 10.131, 21.701], [8.551, 12.418, 21.701], [3.929, 14.705, 21.701], [7.891, 7.844, 21.701], [3.269, 10.131, 21.701], [4.259, 16.992, 24.031], [3.599, 12.418, 24.031], [5.58, 14.705, 24.031], [7.56, 16.992, 24.031], [2.939, 7.844, 24.031], [4.92, 10.131, 24.031], [6.9, 12.418, 24.031], [8.881, 14.705, 24.031], [6.24, 7.844, 24.031], [8.221, 10.131, 24.031]]}, "run_times": ["search of a film's placings with PET-MAD (104 atoms): 110 s on 16 vCPUs (AMD EPYC).", "r²SCAN+rVV10 relaxation of a slab, 5 runs (40 to 104 atoms): 27 to 462 s each on 16 vCPUs (AMD EPYC)."]}